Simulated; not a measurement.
{"formula": "Rb5AuBi2", "space_group": "R-3m", "property": "relaxed structure and formation energy", "method": {"name": "r²SCAN+rVV10", "program": "our DFT code"}, "notes": ["A learned potential took the relaxation's first steps, and DFT finished it. No distortion of lower symmetry was looked for, except any that an order of spins or orbitals brings, so the crystal may be unstable against one.", "The values with spin–orbit coupling rest on a further run, with no atom moved. All the others leave it out. In our tests on six compounds, our DFT code and VASP differed by 0.01 eV per atom on average in the coupling's effect on the formation energy.", "The hull is built from a list of measured and predicted phases of these elements, in the same method. Most of those were relaxed by a learned potential and then loosely by DFT, which in a few left the potential's cell as it was.", "In our tests the cohesive energies of 22 transition metals missed by 0.4 eV per atom on average, and a compound carries its elements' errors in proportion.", "Without spin–orbit coupling, which lowers free atoms of Tl, Pb, Bi and Po, the cohesive energy is too high.", "A label such as Rb1 counts that element's sites, in the structure's order.", "The formation energy is relative to bcc Rb, fcc Au and rhombohedral Bi.", "Its two gaps alone don't show whether spin–orbit coupling has inverted the bands.", "Without spin–orbit coupling, the gap in r²SCAN+rVV10 of a compound of Pb, Bi or Po can be far wider than the real one, as it is in PbTe and Bi₂Te₃.", "With spin–orbit coupling a gap in r²SCAN+rVV10 is usually too narrow, unless the bands are inverted, so it needn't be nearer the real one than the gap without."], "values": {"formation_energy_eV_per_atom": -0.501, "energy_above_hull_meV_per_atom": 0, "cohesive_energy_eV_per_atom": 2.13, "band_gap_eV": 0.72, "gap_is_direct": false, "least_direct_gap_eV": 0.96, "density_g_per_cm3": 5.2, "volume_Å3_per_atom": 41.63, "magnetic_order": "none", "formation_energy_with_spin_orbit_eV_per_atom": -0.487, "band_gap_with_spin_orbit_eV": 0.37, "least_direct_gap_with_spin_orbit_eV": 0.58, "dimensions_of_bonding": 3, "is_polar": false, "nearest_neighbours_Å": {"Au–Bi": 2.73, "Rb–Bi": 3.67, "Rb–Au": 3.7, "Rb–Rb": 3.89}, "neighbours": {"Rb1": "8 Rb (6 at 3.89 and 2 at 4.08 Å) and 6 Bi at 4.23 Å", "Rb2": "3 Au at 3.70 Å, 8 Rb at 4.01 to 4.43 Å and 3 Bi at 4.04 Å", "Rb3": "4 Bi (3 at 3.67 and 1 at 3.74 Å) and 7 Rb (3 at 3.89, 1 at 4.36 and 3 at 4.43 Å)", "Au": "2 Bi at 2.73 Å (180° apart) and 6 Rb at 3.70 Å", "Bi": "1 Au at 2.73 Å and 10 Rb at 3.67 to 4.23 Å"}, "lowest_mixture_of_other_formulas": [{"formula": "Rb3Bi", "space_group": "Fm-3m", "share_of_atoms": 0.5, "formation_energy_eV_per_atom": -0.48, "structure_is_from": "the Materials Project"}, {"formula": "Rb2AuBi", "space_group": "Cmcm", "share_of_atoms": 0.5, "formation_energy_eV_per_atom": -0.485, "structure_is_by_analogy": true}], "energy_above_that_mixture_meV_per_atom": -19}, "structure": {"cell": {"a": 6.22, "c": 29.82}, "sites": [["Rb", "3a", 0, 0, 0], ["Rb", "6c", 0, 0, 0.1369], ["Rb", "6c", 0, 0, 0.2832], ["Au", "3b", 0, 0, 0.5], ["Bi", "6c", 0, 0, 0.4085]], "relaxed_in": "r²SCAN+rVV10", "before_relaxation": {"source": "a calculated one from the Alexandria database", "space_group": "R-3m", "cell": {"a": 6.362, "c": 30.578}, "sites": [["Rb", "3a", 0, 0, 0], ["Rb", "6c", 0, 0, 0.1343], ["Rb", "6c", 0, 0, 0.2824], ["Au", "3b", 0, 0, 0.5], ["Bi", "6c", 0, 0, 0.4091]]}}, "notes_on_the_results": {"notes": ["Another structure of this formula, one built by analogy with a form of AuTl₅Bi₂, in space group C2/c, lies 5 meV per atom below the crystal, which counts as a tie, and its volume is about 2% larger.", "The relaxed crystal is itself among the listed phases, one from Alexandria.", "No moments survive from a start with parallel spins.", "The band gap is indirect, from the zone-boundary point k = (0.5, 0, 0.5) to Γ. The least direct gap lies at Γ. Here k is in the reciprocal axes of the conventional cell."], "on_the_method": {"known_error": "On compounds with a large volume per atom in our tests, it missed measured formation enthalpies by 0.06 eV per atom and volumes by 1.7% on average. Its competing phases and elements may have used any of our builds. Put on one zero, their energies agreed within 0.13 meV per atom in nine of ten, but about one magnetic run in fifty ended in another state."}}, "run_times": {"relaxation_and_ground_state": ["The learned potential PET-MAD, first guess at the structure, which DFT may not use (8 atoms): 13 s on 4 vCPUs (AMD EPYC).", "Our DFT code, r²SCAN+rVV10 single point, 3 runs (8 atoms): from 6 s (32 k-points) to 17 s (200 k-points) on 4 vCPUs, summing to 33 s.", "Our DFT code, r²SCAN+rVV10 relaxation (8 atoms, 64 k-points, 6 steps): 15 s on 4 vCPUs (AMD EPYC).", "Our DFT code, r²SCAN+rVV10 relaxation (8 atoms, 108 k-points, 2 steps): 7 s on 16 vCPUs (AMD EPYC).", "Our DFT code, r²SCAN+rVV10 single point with band energies (8 atoms, 108 k-points, bands at 49 k-points): 8 s on 16 vCPUs (AMD EPYC).", "Our DFT code, r²SCAN+rVV10 single point with band energies (8 atoms, 108 k-points, bands at 9 k-points): 10 s on 4 vCPUs (AMD EPYC).", "Our DFT code, r²SCAN+rVV10+SOC single point with band energies, 2 runs (8 atoms, 32 k-points): 8 s (bands at 9 k-points) and 8 s (with a search for the band edges over many further k-points) on 16 vCPUs (AMD EPYC).", "Together these used 13 vCPU-minutes."]}}